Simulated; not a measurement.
{"material": "amorphous Zr₃₉Hf₃₇La₂₄ oxynitride with 29% N", "family": "amorphous high-κ oxides", "design": {"base": "La", "second": "Hf", "second_percent": 37, "third": "Zr", "third_percent": 39, "fourth": null, "fourth_percent": 0, "nitrogen": 29}, "nominal_atomic_percent": {"Hf": 14.0, "La": 9.08, "N": 18.02, "O": 44.13, "Zr": 14.76}, "method": "One cell of this glass, which learned potentials quenched from the melt and DFT then relaxed. One cell's values scatter about the glass's. Springs kept the hot anions from pairing. So fast a quench leaves more disorder than a real glass has, and the composition may really crystallise or unmix. VASP then calculated the cells in r²SCAN+rVV10 at one k-point, without spin. A cell counts as relaxed if no force is over 0.15 eV/Å. A learned potential proposes how the ions follow a strain or a field, and directions in which it slides are pinned. That can leave one cell's modulus a fifth too high. The moduli are Voigt's averages, an upper bound. Neighbours are counted within 1.32 times the cation's usual distance to its three nearest anions, and their means are over the cations. The mean bond length averages each kind of bond's median. The formation energy is from the elements' crystals and molecules, whose runs had their own cutoff and k-meshes, with no correction. The electrons' responses are plain r²SCAN's. The spectrum is of independent electrons on a finer mesh, with the empty bands raised by HSE06's shift. Tauc's line is fitted where α is 30,000 to 200,000 per cm, and no gap is given where it ends well below the cells' lowest transitions. The index is at 633 nm, from ε∞ in a finite field, with that spectrum's dispersion.", "check_against_measurements": {"summary": "Against measurements on dense films and bulk glasses of oxides and oxynitrides, this method's mean error, and its root-mean-square error in a change, were: density 1% low and 5% (45 cases); Young's modulus 18% low and 21% (29 cases); index 1% high and 3% (34 cases); dielectric constant κ 3% low and 37% (76 cases); Tauc gap 13% low and 23% (31 cases, and 1 with no value). Over amorphous materials of all sorts, they were 1% high and 2% for 50 bond lengths, and 1% high and 13% for 53 coordination numbers. No formation energy or thermal conductivity was compared.", "properties": {"density": {"bar": "met", "least_change_taken_as_resolved": "12%"}, "Young's modulus": {"bar": "missed, with an error in a change of 21% (23% among films), against a bar of 11% and 64% for predicting no change", "least_change_taken_as_resolved": "26%"}, "refractive index": {"bar": "missed, with an error in a change of 4.1% among films, against a bar of 3.5% and 19% for predicting no change", "least_change_taken_as_resolved": "7%"}, "dielectric constant κ": {"bar": "missed, with an error in a change of 37% (45% among films), against a bar of 15% and 90% for predicting no change", "least_change_taken_as_resolved": "57%"}, "Tauc gap": {"bar": "missed, with an error in a change of 23%, against a bar of 9% and 39% for predicting no change", "least_change_taken_as_resolved": "26%"}, "mean bond length": {"bar": "missed, with an error in a change of 2.7% among films, against a bar of 2% and 22% for predicting no change", "least_change_taken_as_resolved": "4%"}, "mean coordination number": {"bar": "missed, with an error in a change of 13% (15% among films), against a bar of 10% and 69% for predicting no change", "least_change_taken_as_resolved": "17%"}}}, "known_limit": "In the comparison with measurements, five of nine films with much La or Zr had a calculated κ of 1.6 to 1.8 times the measured one, though two of LaLuO₃ had a third too little. So a rise in κ that comes from adding either may not be real.", "atoms_in_the_cell": {"Hf": 15, "La": 9, "N": 19, "O": 45, "Zr": 15}, "density_g_per_cm3": 7.374, "youngs_modulus_gpa": 141.959, "mean_coordination": 6.231, "mean_bond_length_angstrom": 2.232, "formation_energy_ev_per_atom": -3.102, "bulk_modulus_gpa": 115.959, "shear_modulus_gpa": 54.77, "failures": [], "structure_from_the_learned_potential": {"cubic_cell_side_angstrom": 11.243, "positions_angstrom": {"Hf": [[9.766, 3.568, 4.756], [8.69, 3.808, 9.689], [4.064, 10.864, 4.01], [1.325, 6.342, 5.725], [2.649, 7.063, 0.179], [10.407, 8.585, 5.057], [6.842, 0.997, 3.89], [7.256, 8.529, 4.315], [0.523, 9.738, 8.075], [2.731, 1.671, 8.255], [4.167, 4.468, 1.31], [5.441, 7.482, 9.465], [0.464, 3.177, 2.049], [1.385, 4.422, 10.413], [0.197, 9.124, 11.214]], "La": [[3.347, 3.012, 4.431], [7.544, 6.645, 0.92], [9.388, 10.891, 1.979], [8.012, 6.477, 7.124], [9.108, 0.823, 7.638], [4.248, 6.917, 3.888], [10.698, 6.577, 2.247], [3.033, 1.068, 1.086], [0.808, 0.595, 5.237]], "N": [[1.193, 7.967, 1.353], [4.14, 3.197, 8.331], [4.239, 8.357, 10.947], [7.415, 7.626, 9.795], [3.221, 5.016, 10.749], [0.743, 7.592, 4.146], [7.746, 1.341, 2.025], [9.027, 7.877, 3.761], [4.809, 9.046, 8.227], [7.228, 10.239, 0.456], [7.013, 3.289, 8.464], [1.615, 5.392, 7.69], [5.317, 0.255, 2.368], [1.993, 2.343, 6.463], [9.97, 5.024, 8.539], [5.201, 5.762, 8.425], [7.858, 2.795, 4.191], [1.139, 2.819, 9.073], [2.433, 9.859, 4.891]], "O": [[1.745, 9.147, 9.873], [7.458, 4.942, 2.476], [3.535, 7.079, 6.206], [7.074, 0.744, 6.37], [0.921, 10.62, 1.235], [0.637, 4.909, 1.032], [0.102, 2.318, 3.857], [10.229, 2.084, 1.129], [4.801, 0.597, 7.903], [7.349, 2.842, 11.146], [0.964, 6.502, 10.24], [2.556, 0.866, 3.471], [10.059, 4.26, 2.81], [0.064, 4.779, 5.44], [4.787, 2.693, 0.346], [1.353, 8.134, 7.105], [7.55, 8.764, 6.363], [3.467, 6.331, 1.84], [4.689, 11.066, 11.041], [9.657, 2.127, 9.568], [5.134, 9.639, 5.389], [7.689, 10.483, 8.661], [5.777, 5.418, 0.096], [5.005, 1.3, 4.906], [6.396, 6.64, 4.903], [8.477, 4.995, 5.503], [6.138, 8.163, 2.556], [5.248, 3.964, 5.913], [0.037, 0.364, 8.526], [3.587, 9.413, 2.507], [10.247, 2.389, 6.353], [10.264, 7.209, 6.616], [8.936, 4.831, 0.196], [10.557, 10.174, 6.468], [10.994, 10.18, 3.731], [10.119, 10.77, 10.835], [2.426, 10.597, 7.722], [4.953, 4.581, 3.245], [2.349, 0.583, 10.05], [1.318, 2.504, 0.304], [2.788, 5.165, 5.018], [9.629, 8.317, 0.639], [7.789, 10.5, 3.943], [2.646, 3.374, 2.23], [10.495, 8.598, 9.221]], "Zr": [[3.778, 5.037, 7.188], [6.762, 4.594, 4.357], [0.496, 3.603, 7.28], [8.4, 9.377, 10.239], [8.452, 3.282, 1.703], [5.414, 4.053, 9.756], [3.268, 9.036, 6.531], [6.395, 1.071, 0.572], [11.22, 6.611, 8.467], [5.762, 2.301, 7.106], [3.578, 10.108, 9.617], [0.107, 1.302, 10.372], [6.258, 10.201, 7.189], [5.332, 9.542, 1.237], [1.494, 9.319, 2.95]]}}, "structure_relaxed_by_dft": {"cubic_cell_side_angstrom": 11.226, "positions_angstrom": {"Hf": [[9.755, 3.562, 4.76], [8.692, 3.786, 9.65], [4.058, 10.853, 4.028], [1.293, 6.346, 5.723], [2.615, 7.08, 0.183], [10.355, 8.592, 5.063], [6.843, 0.99, 3.906], [7.243, 8.514, 4.289], [0.531, 9.72, 8.077], [2.73, 1.646, 8.248], [4.165, 4.505, 1.278], [5.427, 7.373, 9.505], [0.463, 3.175, 2.047], [1.343, 4.446, 10.402], [0.177, 9.091, 11.194]], "La": [[3.311, 3.029, 4.398], [7.565, 6.638, 0.911], [9.398, 10.907, 1.966], [7.951, 6.473, 7.08], [9.107, 0.8, 7.624], [4.222, 6.914, 3.885], [10.67, 6.572, 2.277], [3.039, 1.108, 1.085], [0.795, 0.602, 5.253]], "N": [[1.175, 7.984, 1.384], [4.177, 3.148, 8.321], [4.232, 8.365, 10.945], [7.398, 7.599, 9.769], [3.18, 5.072, 10.709], [0.718, 7.617, 4.158], [7.725, 1.356, 2.028], [9.01, 7.841, 3.752], [4.809, 8.96, 8.229], [7.234, 10.235, 0.472], [7.041, 3.261, 8.394], [1.586, 5.406, 7.692], [5.301, 0.248, 2.366], [2.007, 2.356, 6.463], [10.005, 4.961, 8.513], [5.245, 5.703, 8.367], [7.841, 2.794, 4.203], [1.177, 2.822, 9.066], [2.429, 9.858, 4.914]], "O": [[1.747, 9.114, 9.876], [7.433, 4.937, 2.457], [3.517, 7.043, 6.214], [7.08, 0.706, 6.338], [0.864, 10.631, 1.231], [0.651, 4.92, 1.072], [0.121, 2.323, 3.854], [10.202, 2.082, 1.138], [4.821, 0.548, 7.895], [7.315, 2.842, 11.085], [0.891, 6.534, 10.272], [2.543, 0.848, 3.444], [10.036, 4.245, 2.812], [0.05, 4.777, 5.432], [4.776, 2.721, 0.337], [1.357, 8.133, 7.103], [7.571, 8.75, 6.333], [3.458, 6.351, 1.829], [4.697, 11.058, 11.027], [9.683, 2.13, 9.537], [5.137, 9.619, 5.382], [7.682, 10.471, 8.654], [5.751, 5.484, 0.014], [4.997, 1.321, 4.9], [6.381, 6.632, 4.901], [8.458, 4.981, 5.49], [6.14, 8.125, 2.532], [5.226, 3.95, 5.886], [0.098, 0.387, 8.485], [3.593, 9.389, 2.541], [10.246, 2.355, 6.333], [10.266, 7.19, 6.605], [8.93, 4.813, 0.185], [10.534, 10.174, 6.483], [10.952, 10.189, 3.742], [10.09, 10.746, 10.778], [2.441, 10.563, 7.736], [4.936, 4.582, 3.213], [2.334, 0.565, 10.057], [1.299, 2.526, 0.288], [2.745, 5.173, 4.977], [9.599, 8.293, 0.635], [7.807, 10.48, 3.924], [2.659, 3.375, 2.19], [10.456, 8.604, 9.206]], "Zr": [[3.776, 4.996, 7.174], [6.743, 4.587, 4.345], [0.472, 3.599, 7.301], [8.372, 9.369, 10.223], [8.443, 3.288, 1.685], [5.462, 3.984, 9.717], [3.268, 8.998, 6.553], [6.394, 1.059, 0.564], [11.179, 6.607, 8.47], [5.765, 2.258, 7.052], [3.597, 10.072, 9.622], [0.136, 1.274, 10.357], [6.244, 10.147, 7.212], [5.319, 9.531, 1.254], [1.482, 9.35, 2.954]]}}, "run_times": ["melt and quench on the learned potential PET-MAD-S 1.6 (with VASP's single points, to correct its pressure), 6 runs (95 to 103 atoms): 7,395 to 11,347 s each on 4 vCPUs (AMD EPYC).", "r²SCAN+rVV10 relaxation in VASP, 6 runs (95 to 103 atoms): 653 to 7,182 s each on 16 vCPUs (AMD EPYC, Intel Xeon).", "r²SCAN response to a field in VASP, 4 runs (95 to 103 atoms): 2,577 to 4,084 s each on 16 vCPUs (AMD EPYC, Intel Xeon).", "r²SCAN+rVV10 force constants in VASP, 4 runs (95 to 103 atoms): 676 to 1,182 s each on 16 vCPUs (AMD EPYC, Intel Xeon).", "r²SCAN+rVV10 elastic constants in VASP, 6 runs (95 to 103 atoms): 1,308 to 3,447 s each on 16 vCPUs (AMD EPYC, Intel Xeon).", "HSE06 levels in VASP, 4 runs (95 to 103 atoms): 206 to 452 s each on 16 vCPUs (AMD EPYC, Intel Xeon).", "r²SCAN optical spectrum in VASP, 4 runs (95 to 103 atoms): 954 to 1,739 s each on 16 vCPUs (AMD EPYC)."]}